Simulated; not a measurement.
{"formula": "La8MgCo2", "space_group": "C2/m", "property": "electric field gradients and quadrupole couplings", "method": {"name": "r²SCAN", "program": "dft", "known_error": "In our tests on 74 crystals, none a known magnet or with a U, 83 quadrupole couplings lay typically 10% from the measured ones, but small ones can be far off, and in four salts with nearly degenerate d orbitals Fe's Mössbauer splittings were mostly 1.6 to 3 times too large."}, "notes": ["The gradients are for atoms at rest. Vzz is the tensor's principal value of largest size. A coupling is the size of eQVzz/h, for the isotope's tabulated quadrupole moment Q (Stone, IAEA, INDC(NDS)-0833, 2021). A site's number counts its element's sites in the structure's order.", "At La1, La2, La3 and Mg, a coarser mesh of k-points may change the gradient by up to a quarter, or by 0.04 × 10²¹ V/m² where it is small.", "The gradients are those of the magnetic state, whose order, uneven filling of the orbitals or slight distortion can give a site a gradient or an asymmetry that the structure's symmetry forbids. Where it makes a site's atoms differ, the largest is given. An NQR line leaves out the hyperfine field of that order, which would split it.", "The remaining notes are on the crystal's structure and ground state.", "r²SCAN puts the magnetic metals Cr, Fe and Co too low in energy beside many of their compounds, so one that has been made can seem unstable, most of all where that element is among its competing phases."], "caution": "Some of these results are doubtful; see the notes after them.", "values": {"sites": {"La1": {"Vzz_1e21_V_per_m2": 9.51, "asymmetry": 0.89, "isotope": "139La", "quadrupole_coupling_size_MHz": 47.3, "highest_NQR_line_MHz": 9.28}, "La2": {"Vzz_1e21_V_per_m2": -3.38, "asymmetry": 0.73, "isotope": "139La", "quadrupole_coupling_size_MHz": 16.9, "highest_NQR_line_MHz": 3.41}, "La3": {"Vzz_1e21_V_per_m2": 10.3, "asymmetry": 0.76, "isotope": "139La", "quadrupole_coupling_size_MHz": 51.4, "highest_NQR_line_MHz": 10.3}, "Mg": {"Vzz_1e21_V_per_m2": -1.79, "asymmetry": 0.7, "isotope": "25Mg", "quadrupole_coupling_size_MHz": 8.59, "highest_NQR_line_MHz": 2.39}, "Co": {"Vzz_1e21_V_per_m2": -6.2, "asymmetry": 0.61, "Vzz_axis": "at 79° to its shortest bond (to La)", "isotope": "59Co", "quadrupole_coupling_size_MHz": 62.9, "highest_NQR_line_MHz": 13.0}}}, "structure": {"cell": {"a": 13.132, "b": 8.006, "c": 6.665, "beta": 93.54}, "sites": [["La", "4i", 0.1148, 0, 0.5655], ["La", "4i", 0.4026, 0, 0.2942], ["La", "8j", 0.1628, 0.2785, 0.1856], ["Mg", "2a", 0, 0, 0], ["Co", "4i", 0.2188, 0, 0.9793]], "relaxed_in": "r²SCAN", "starting_structure": "a calculated one from the Alexandria database"}, "ground_state": {"method": "r²SCAN", "program": "dft", "energy_above_hull_meV_per_atom": 84, "magnetic_order": "ferromagnetic", "kind_of_order_is_decided_in_this_method": false}, "notes_on_the_results": {"notes": ["By Löwdin's projections, Co's d orbitals hold 7.97 electrons, and dxy + dx²−y² − (dxz + dyz)/2 − dz² is +0.04, with z along the axis of Vzz. These counts move charge from anions to cations, so they compare only between sites with like neighbours, and to about 0.03 electron. A positive imbalance makes Vzz more positive, but uneven p orbitals, which aren't counted, often outweigh it.", "Where the asymmetry is near 1, Vzz's sign and axis say little.", "The remaining notes are on the crystal's structure and ground state.", "The magnetic order is undecided, since the lowest states are too close to rank with confidence. DFT often gives a metal weak moments that the real one lacks, so this one's may not be real."]}, "run_times": {"this_property": ["r²SCAN single point with electric field gradients, 2 runs (11 atoms, spin-polarised): 88 s (256 k-points) and 3.3 min (576 k-points) on 16 vCPUs (AMD EPYC).", "r²SCAN single point (11 atoms, 256 k-points, spin-polarised): 98 s on 16 vCPUs (AMD EPYC).", "Together these used 1.7 vCPU-hours."]}}